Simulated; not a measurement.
{"title": "F• breaking the Si–Si back bond of (*Si)₂(*SiH)SiF, on Si(100)-(2×1), with one H on each dimer atom", "sort": "a radical's attack on a back bond", "process": "chemical etching, by neutral molecules or atoms in a vacuum, with no ions, light or solvent", "equation": "(*Si)₂(*SiH)SiF + F(g) → (*Si)(*SiH)SiF₂ + *Si•", "notation": "A star marks an atom that is bound to the rest of the solid, a dot a dangling bond, and (g) one molecule or atom in the gas.", "surface": "Si(100)-(2×1), with one H on each dimer atom. On the reacting Si atom, F took the place of H.", "molecules": ["F, fluorine atom"], "series": [{"series": "A radical breaks one of a surface atom's bonds (the etchant: F; the surface: Si(100)-(2×1), with one H on each dimer atom; the site: 1; the atom's end groups: F; the atom's bonds to the solid: 3; the atom that the radical attacks: the reacting one; the kind of bond: one to the solid)", "what_changes": "the bond", "here": "to *Si (a back bond)"}, {"series": "A radical breaks one of a surface atom's bonds (the etchant: F; the atom's end groups: F; the atom's bonds to the solid: 3; the atom that the radical attacks: the reacting one; the kind of bond: one to the solid)", "what_changes": "the surface and its site, and where an atom has unlike bonds the one that breaks", "here": "Si(100)-(2×1), with one H on each dimer atom; site 1; (*Si)₂(*SiH)SiF; bond to *Si (a back bond)"}, {"series": "A radical breaks one of a surface atom's bonds (the etchant: F; the surface: Si(100)-(2×1), with one H on each dimer atom; the site: 1; the atom's end groups at first: F; the atom that the radical attacks: the reacting one; the kind of bond: one to the solid; the earlier steps' gas: HF)", "what_changes": "the number of earlier steps on that atom, and where an atom has unlike bonds the one that breaks", "here": "0, (*Si)₂(*SiH)SiF, bond to *Si (a back bond)"}, {"series": "A radical breaks one of a surface atom's bonds (the etchant: X; the surface: Si(100)-(2×1), with one H on each dimer atom; the site: 1; the bond: to *Si (a back bond); the atom's end groups: X; the atom's bonds to the solid: 3; the atom that the radical attacks: the reacting one)", "what_changes": "the halogen X", "here": "F"}], "method": {"slab": "The slab was cut from the bulk crystal, with 7 atomic layers and an H-capped back. The lowest 2 layers and their H are held. For this record DFT relaxed all but the 32 held atoms of the slab's 80 (Si₅₆H₂₃F), in a periodic cell of 10.87 by 10.87 Å at 90° (1.18 nm²) that is 25 Å high.", "dft": "Plane-wave PAW DFT, with a cutoff of 570 eV (around which the plane waves fade out), a 2×2 mesh of k-points shifted from Γ by 0.5 and 0.5 of a step, Gaussian smearing of 0.01 eV and a dipole correction. Each gas is one molecule in a box, at the same cutoff. Structures were converged on r²SCAN+rVV10's own forces, to 0.03 eV/Å unless a doubt says otherwise, by our optimiser, in which a learned potential only chooses the next point. Each energy is then a single point with a search for lower electronic states, magnetic ones included. The values in HSE06-D3(BJ), rev-vdW-DF2 and RPBE are such single points on r²SCAN+rVV10's structures, and not those methods' own minima or saddles. RPBE has no dispersion term, so can put a state that dispersion binds, as it does a large adsorbed molecule, far too high.", "search": "Paths were searched with the potential PET-MAD (PET-MAD-S 1.6, learned from r²SCAN without spin), with D3(BJ) added. From 2 choices of reacting atoms it relaxed 101 poses with the bonds half made, tried to climb from 11 of them to saddles, and drove the bonds from 26 other starts, and found 19 paths, repeats included. 5 of the lowest paths were then tried in DFT. A path, or another reaction altogether, may exist. Beside those counts, a second search from 27 new starts, with another learned potential, offered DFT no further path. Paths that begin after some other reaction were refused. That was so for 7 of the first search's tries, so another reaction may come first. Products with no other broken bond were also sought from every side of the bond. In a further try DFT led the etchant to the bond along 5 open lines, which PET-MAD had helped to choose. On a line, one of the etchant's atoms was held near points 0.2 Å apart while the rest relaxed roughly, and was then let go. Saddles were sought freely from the humps of any line that ended as asked. Of 5 starts, 3 gave the step's new bonds with no other change, and 2 took the etchant to another atom or bond. That gave no whole path that could be used.", "zero_point_terms": "They are harmonic, from the vibrations of 11 atoms at and around the reacting bonds, with all the others held.", "warnings": "The optimiser's points go through the program's interface for dynamics, which can warn of a trajectory's energy whenever the search jumps to an unrelated structure. A real change of electronic state at a given structure shows against its single point, and is then listed as a doubt."}, "known_errors": ["For five abstractions of H from silanes and germane by H or Br atoms in the gas, whose measured activation energies are 0.03 to 0.22 eV, r²SCAN+rVV10 and HSE06-D3(BJ) gave no barrier, and CCSD(T) on r²SCAN+rVV10's paths was 67% too low, so all missed our mark. The highest step of one atom's removal didn't predict the measured activation energies of eight whole etches of Si and SiO₂, and missed our mark. Three of those, all by halogens or their atoms, had a stage for which no path to a stable product was found, and the other five were off by 0.8 eV on average (about 80%).", "In a random 44 steps with a whole barrier, a harder search from another seed moved that by a mean 0.04 eV (3%), and lowered no highest saddle by over 0.05 eV, but in two it found only a barrier 0.3 or 0.5 eV (5 or 48%) higher. Of eight with a partial or stray path, it lowered one by 1.05 eV (75% of those barriers' mean). Of 11 with no barrier, it gave a saddle in one. ", "Energies are electronic ones, extrapolated to no smearing, with no zero-point, thermal or entropy terms and no spin–orbit coupling. They hold for this slab and coverage, and the slab's size wasn't varied for this case.", "So the lack of a path doesn't show that this step is hard."], "doubts": ["Semilocal DFT spreads an unpaired electron too widely, which usually lowers a radical's barriers, and can remove them.", "This is the flat monohydride, whereas a wafer that was last cleaned in HF is rougher and richer in H.", "Some of these results are doubtful; see the notes after them."], "reacting_bonds": {"mechanism_searched": "The radical binds to the reacting Si atom, and the bond parts. An attack on the bond's other atom is another step.", "where_the_product's_search_began": "directly", "bonds_to_form": ["Si49–F81"], "bonds_to_break": ["Si49–Si48"]}, "outcome": "No path for this step was found, so the barrier is unknown. The search ended thus: “The etchant had already reacted where the path began.” The product is the lowest that a separate search with the potential found, relaxed by DFT. One line along which DFT led the etchant ended with the step's bonds made and parted, but only after the etchant had bound to another atom and been led on from there.", "values": [{"quantity": "barrier", "definition": "No path was found.", "eV": null}, {"quantity": "reaction energy", "definition": "The energy of the surface after the step less that of the reactants apart. It's negative where the step releases energy.", "eV": {"r²SCAN+rVV10": -3.75, "HSE06-D3(BJ)": -3.52, "rev-vdW-DF2": -3.86, "RPBE": -3.37}, "agreement": "The slab's 3 methods with dispersion agree on the sign, and span 0.34 eV, or 9% of r²SCAN+rVV10's value. RPBE, without dispersion, has the same sign as r²SCAN+rVV10.", "zero_point_term_to_add_eV": {"r²SCAN+rVV10": 0.06}}], "states": {"about": "All of these are r²SCAN+rVV10's, unless a key names another method. An atom's number is its place in the cell, and a bonded neighbour is any atom within about 1.3 times the sum of the covalent radii, which at a saddle can be a mere contact. Energies count from the surface before the step, with any arriving gas far away. Stiff vibrations are the harmonic ones above 1300 cm⁻¹, of the atoms around the reacting bonds alone. Bader's charges are left out where their basins were doubtful, and on a slab with covalent bonds between like atoms, where their signs can mislead. Löwdin's are on another scale, and are too positive by the electrons that their orbitals miss, as their mean shows. Atoms' moments are Hirshfeld's. A slab's gap and edges are those of the whole thin slab at its k-points, surface states and underside included, so they aren't the material's own. Those points omit Γ, so they can overstate even the slab's gap, and serve only to compare states. The dipole is the whole cell's, and is positive where its positive end is on top.", "in_order": [{"state": "the surface before the step", "is": "a minimum", "lengths_Å": {"Si49–Si48": 2.35}, "stiff_vibrations_per_cm": [2159, 2165], "bonded_neighbours_Å": {"Si48": "Si36 2.35, Si49 2.35, Si56 2.36, Si33 2.38", "Si49": "F80 1.61, Si48 2.35, Si41 2.35, Si52 2.41"}, "loewdin_charges_e": {"Si48": -0.02, "Si49": 0.7, "mean of all atoms": 0.04}, "gap_eV": {"r²SCAN+rVV10": 1.65, "HSE06-D3(BJ)": 2.08}, "band_edges_from_the_vacuum_eV": {"r²SCAN+rVV10": {"highest_filled": -5.43, "lowest_empty": -3.78}, "HSE06-D3(BJ)": {"highest_filled": -5.68, "lowest_empty": -3.6}}, "dipole_e_Å": -0.09}, {"state": "the arriving gas", "is": "an atom of F", "bonded_neighbours_Å": {"F81": "none"}, "loewdin_charges_e": {"F81": 0.0, "mean of all atoms": 0.0}, "moments_muB": {"molecule": 1.0, "F81": 1.0}}, {"state": "the surface after the step", "is": "a minimum", "energy_eV": -3.75, "lengths_Å": {"Si49–F81": 1.6, "Si49–Si48": 3.28}, "stiff_vibrations_per_cm": [2156, 2175], "bonded_neighbours_Å": {"Si48": "Si36 2.32, Si56 2.34, Si33 2.34", "Si49": "F81 1.60, F80 1.61, Si52 2.39, Si41 2.39", "F81": "Si49 1.60"}, "loewdin_charges_e": {"Si48": 0.02, "Si49": 1.18, "F81": -0.47, "mean of all atoms": 0.04}, "moments_muB": {"cell": 1.0, "Si48": 0.47}, "gap_eV": {"r²SCAN+rVV10": 0.78, "HSE06-D3(BJ)": 1.1}, "band_edges_from_the_vacuum_eV": {"r²SCAN+rVV10": {"highest_filled": -5.15, "lowest_empty": -4.37}, "HSE06-D3(BJ)": {"highest_filled": -5.36, "lowest_empty": -4.26}}, "dipole_e_Å": -0.17}]}, "structures": {"about": "Positions in Å of the reacting groups and the atoms that hold them, with the vacuum along +z. The minima and saddles are r²SCAN+rVV10's. The slab is periodic in its plane, so two bonded atoms may be printed a cell apart.", "the surface before the step": "Si33 0.00 5.44 12.48; Si36 2.72 2.72 12.24; Si41 4.15 6.73 13.72; Si48 1.43 4.00 13.72; Si49 3.23 4.92 14.92; Si52 4.94 3.21 14.94; Si56 0.51 2.21 14.95; F80 2.83 5.33 16.43", "the surface after the step": "Si33 -0.03 5.45 12.45; Si36 2.74 2.73 12.22; Si41 4.15 6.71 13.80; Si48 1.36 3.96 13.61; Si49 3.80 5.07 15.51; Si52 5.05 3.10 15.00; Si56 0.51 2.23 14.94; F80 4.70 5.61 16.73; F81 2.38 4.96 16.24"}, "notes_on_the_results": {"doubts": ["One of the potential's lowest adsorbed complexes reacted as DFT relaxed it, by this step or another, so there may be a way with no barrier."]}, "run_times": ["r²SCAN+rVV10 relaxation, with the learned potential PET-MAD choosing the steps, 9 runs (80 to 81 atoms): 25 to 2,421 s each on 16 vCPUs (AMD EPYC, AMD EPYC 9755, Intel Xeon).", "r²SCAN+rVV10 single point, with a search for lower electronic states, 13 runs (80 to 81 atoms): 44 to 771 s each on 16 vCPUs (AMD EPYC, Intel Xeon).", "search for the step's paths with the learned potential PET-MAD and D3(BJ), 2 runs (81 atoms): 1,059 to 2,585 s each on 16 vCPUs (AMD EPYC).", "starts for a second search with the learned potential PET-MAD and D3(BJ), 2 runs (81 atoms): 73 to 206 s each on 8 vCPUs (AMD EPYC, Intel Xeon).", "searches for saddles and their ends with a learned potential, and not DFT, 2 runs (81 atoms): 52 to 72 s each on one shared H100.", "r²SCAN+rVV10 relaxation of a molecule in the DFT code, with the learned potential PET-MAD choosing the steps (1 atoms): 19 s on 8 vCPUs (AMD EPYC).", "r²SCAN+rVV10 single point of a molecule in the DFT code, with a search for lower electronic states (1 atoms): 22 s on 8 vCPUs (AMD EPYC).", "r²SCAN+rVV10 search for saddles and their ends in the DFT code, with the learned potential PET-MAD choosing the steps, 3 runs (81 atoms): 2,186 to 17,957 s each on 16 vCPUs (AMD EPYC, Intel Xeon, Intel Xeon 6975P-C).", "search for the lowest product with the learned potential PET-MAD and D3(BJ) (81 atoms): 255 s on 16 vCPUs (AMD EPYC).", "rev-vdW-DF2 single point of a molecule in the DFT code, with a search for lower electronic states (1 atoms): 17 s on 8 vCPUs (AMD EPYC).", "RPBE single point of a molecule in the DFT code, with a search for lower electronic states (1 atoms): 8 s on 8 vCPUs (AMD EPYC).", "HSE06-D3(BJ) single point of a molecule in the DFT code, with a search for lower electronic states (1 atoms): 10 s on 8 vCPUs (AMD EPYC).", "rev-vdW-DF2 single point, with a search for lower electronic states, 3 runs (80 to 81 atoms): 32 to 139 s each on 16 vCPUs (AMD EPYC, Intel Xeon).", "RPBE single point, with a search for lower electronic states, 3 runs (80 to 81 atoms): 26 to 117 s each on 16 vCPUs (AMD EPYC, Intel Xeon, Intel Xeon Platinum 8488C).", "HSE06-D3(BJ) single point, with a search for lower electronic states (80 atoms): 17 s on one H200.", "HSE06-D3(BJ) single point, with a search for lower electronic states, 2 runs (81 atoms): 15 to 18 s each on one H100.", "r²SCAN+rVV10 force constants by finite differences in the DFT code, 4 runs (80 to 81 atoms): 347 to 2,602 s each on 16 vCPUs (AMD EPYC, Intel Xeon).", "r²SCAN+rVV10 force constants by finite differences in the DFT code (1 atoms): 24 s on 8 vCPUs (AMD EPYC).", "single points of a molecule or a capped cluster in HSE06-D3(BJ), ωB97M-V, r²SCAN+rVV10, in a triple-zeta basis, in the DFT code, 3 runs (1 to 29 atoms): 3 to 268 s each on 8 vCPUs (AMD EPYC, Intel Xeon).", "CCSD(T) of a molecule or a capped cluster in a triple-zeta basis, with MP2 in a quadruple-zeta one, in the DFT code, 2 runs (28 to 29 atoms): 612 to 3,123 s each on 32 vCPUs (Intel Xeon).", "CCSD(T) of a molecule or a capped cluster in a triple-zeta basis, with MP2 in a quadruple-zeta one, in the DFT code (1 atoms): 5 s on 8 vCPUs (AMD EPYC).", "search for open lines to the bond with the learned potential PET-MAD and D3(BJ) (81 atoms): 765 s on 16 vCPUs (AMD EPYC).", "r²SCAN+rVV10 search for a direct attack in the DFT code, with the learned potential PET-MAD choosing the steps, 5 runs (81 atoms): 830 to 7,301 s each on 16 vCPUs (AMD EPYC, Intel Xeon).", "search for an intact product with the learned potential PET-MAD and D3(BJ) (81 atoms): 173 s on 16 vCPUs (Intel Xeon)."]}